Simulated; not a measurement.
{"formula": "WMoNiB2", "space_group": "Imm2", "property": "electric field gradients and quadrupole couplings", "method": {"name": "r²SCAN", "program": "our DFT code", "known_error": "In our tests on 74 crystals, 83 quadrupole couplings of various elements lay typically 10% from the measured ones, and within 25% four times in five, though small ones can be far off."}, "notes": ["The gradients are for atoms at rest. Vzz is the tensor's principal value of largest size. A coupling is the size of eQVzz/h, for the isotope's tabulated quadrupole moment Q (Stone, IAEA, INDC(NDS)-0833, 2021).", "Spin–orbit coupling is left out, which can move the gradients at and beside W. In our tests it moved some heavy elements' by next to nothing, and Bi's in Bi₂Se₃ by over half.", "The gradient at Ni is less sure than the known error says. In our repeats of gradients over 0.3 × 10²¹ V/m² that passed our other checks, our DFT code's and VASP's sizes differed by over a quarter at 17 of 48 sites of Ni and 12 of 44 of Ir, against 4% of all others.", "We haven't compared a gradient at W with measurement, so the known error doesn't cover it."], "caution": "Some of these results are doubtful; see the notes after them.", "values": {"sites": {"W": {"Vzz_1e21_V_per_m2": 4.39, "asymmetry": 0.43}, "Mo": {"Vzz_1e21_V_per_m2": -2.15, "asymmetry": 0.88, "isotope": "95Mo", "quadrupole_coupling_size_MHz": 1.14, "highest_NQR_line_MHz": 0.309}, "Ni": {"Vzz_1e21_V_per_m2": 3.05, "asymmetry": 0.72, "isotope": "61Ni", "quadrupole_coupling_size_MHz": 11.9, "highest_NQR_line_MHz": 6.47}, "B": {"Vzz_1e21_V_per_m2": 0.49, "asymmetry": 0.55, "Vzz_axis": "along b (towards a neighbouring B)", "isotope": "11B", "quadrupole_coupling_size_MHz": 0.481, "highest_NQR_line_MHz": 0.252}}}, "structure": {"cell": {"a": 3.183, "b": 4.542, "c": 7.07}, "sites": [["W", "2a", 0, 0, 0], ["Mo", "2a", 0, 0, 0.4003], ["Ni", "2b", 0, 0.5, 0.2002], ["B", "4d", 0, 0.2965, 0.7]], "relaxed_in": "r²SCAN", "starting_structure": "a calculated one from the Open Quantum Materials Database"}, "ground_state": {"method": "r²SCAN", "program": "our DFT code", "energy_above_hull_meV_per_atom": 0, "magnetic_order": "none"}, "notes_on_the_results": {"notes": ["By Löwdin's projections, B's p orbital along the axis of Vzz holds 0.83 electrons, and the two across it 0.96 each on average. These counts move charge from anions to cations, so they compare only between sites with like neighbours, and to about 0.03 electron. In our tests an imbalance of under 0.2 electron followed the gradient poorly.", "At W, Mo and Ni, a coarser mesh of k-points may change the gradient by up to a quarter, or by 0.04 × 10²¹ V/m² where it is small.", "Where the asymmetry is near 1, Vzz's sign and axis say little."]}, "run_times": {"this_property": ["Our DFT code, r²SCAN single point with electric field gradients (5 atoms, 8,232 k-points): 20 s on 16 vCPUs (AMD EPYC).", "Our DFT code, r²SCAN single point with electric field gradients (5 atoms, 3,600 k-points): 30 s on 4 vCPUs (AMD EPYC).", "Our DFT code, r²SCAN single point (5 atoms, 1,728 k-points): 27 s on 4 vCPUs (AMD EPYC).", "Together these used 9.1 vCPU-minutes."]}}